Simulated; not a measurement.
{"formula": "Hf4NiN2", "space_group": "Cmcm", "property": "electric field gradients and quadrupole couplings", "method": {"name": "r²SCAN", "program": "our DFT code", "known_error": "In our tests on 74 crystals, 83 quadrupole couplings of various elements lay typically 10% from the measured ones, and within 25% four times in five, though small ones can be far off."}, "notes": ["The gradients are for atoms at rest. Vzz is the tensor's principal value of largest size. A coupling is the size of eQVzz/h, for the isotope's tabulated quadrupole moment Q (Stone, IAEA, INDC(NDS)-0833, 2021). A site's number counts its element's sites in the structure's order.", "Spin–orbit coupling is left out, which can move the gradients at and beside Hf. In our tests it moved some heavy elements' by next to nothing, and Bi's in Bi₂Se₃ by over half.", "The gradient at Ni is less sure than the known error says. In our repeats of gradients over 0.3 × 10²¹ V/m² that passed our other checks, our DFT code's and VASP's sizes differed by over a quarter at 17 of 48 sites of Ni and 12 of 44 of Ir, against 4% of all others."], "caution": "Some of these results are doubtful; see the notes after them.", "structure": {"cell": {"a": 3.252, "b": 10.84, "c": 11.457}, "sites": [["Hf", "4a", 0, 0, 0], ["Hf", "4c", 0, 0.4322, 0.25], ["Hf", "8f", 0, 0.2672, 0.6119], ["Ni", "4c", 0, 0.1134, 0.25], ["N", "8f", 0, 0.3657, 0.0596]], "relaxed_in": "r²SCAN", "starting_structure": "a calculated one from the Alexandria database"}, "values": {"sites": {"Hf1": {"Vzz_1e21_V_per_m2": 6.9, "asymmetry": 0.33, "isotope": "177Hf", "quadrupole_coupling_size_MHz": 563, "highest_NQR_line_MHz": 119}, "Hf2": {"Vzz_1e21_V_per_m2": -5.84, "asymmetry": 0.39, "isotope": "177Hf", "quadrupole_coupling_size_MHz": 476, "highest_NQR_line_MHz": 100}, "Hf3": {"Vzz_1e21_V_per_m2": -7.92, "asymmetry": 0.53, "isotope": "177Hf", "quadrupole_coupling_size_MHz": 646, "highest_NQR_line_MHz": 134}, "Ni": {"Vzz_1e21_V_per_m2": 4.37, "asymmetry": 0.73, "isotope": "61Ni", "quadrupole_coupling_size_MHz": 17.1, "highest_NQR_line_MHz": 9.29}, "N": {"Vzz_1e21_V_per_m2": 0.32, "asymmetry": 0.99, "isotope": "14N", "quadrupole_coupling_size_MHz": 0.159, "highest_NQR_line_MHz": 0.158}}}, "ground_state": {"method": "r²SCAN", "program": "our DFT code", "energy_above_hull_meV_per_atom": 0, "magnetic_order": "none"}, "notes_on_the_results": {"notes": ["By Löwdin's projections, N's p orbital along the axis of Vzz holds 1.40 electrons, and the two across it 1.41 each on average. These counts move charge from anions to cations, so they compare only between sites with like neighbours, and to about 0.03 electron. In our tests an imbalance of under 0.2 electron followed the gradient poorly.", "At Hf1, Hf2, Hf3 and Ni, a coarser mesh of k-points may change the gradient by up to a quarter, or by 0.04 × 10²¹ V/m² where it is small.", "Where the asymmetry is near 1, Vzz's sign and axis say little."]}, "run_times": {"this_property": ["Our DFT code, r²SCAN single point with electric field gradients, 2 runs (14 atoms): 19 s (450 k-points) and 34 s (960 k-points) on 16 vCPUs (AMD EPYC).", "Our DFT code, r²SCAN single point (14 atoms, 450 k-points): 26 s on 16 vCPUs (AMD EPYC).", "Together these used 21 vCPU-minutes."]}}